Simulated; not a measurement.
{"formula": "KAgF4", "space_group": "I4/mcm", "property": "Seebeck coefficient against doping and temperature", "of": {"carriers": "electrons"}, "method": {"name": "Boltzmann equation at a constant relaxation time, on HSE06's bands with spin–orbit coupling, as our own script fitted them to its levels and r²SCAN's", "program": "The DFT code and BoltzTraP2 26.3.1", "known_error": "In our only tests with gaps over 1 eV in r²SCAN, on three oxides and TiCoSb, whose gaps reach 2.2 eV, it fell short of all 14 measured coefficients, typically by a third."}, "notes": ["BoltzTraP2 interpolated the bands from 59 k-points that symmetry leaves distinct, and misses further points near the edges by about 1 meV.", "Each mass is that of one parabolic band with as many electrons and the same conductivity or Seebeck coefficient.", "The values without an axis are for grains of all orientations side by side.", "While one sign of carrier conducts, the coefficient depends on how the relaxation time changes with energy, and not on its length. The second set of values has scattering in proportion to the density of states, which in doped crystals missed measurements by more, nearly always falling short, and sometimes had the wrong sign.", "Doping only moves the Fermi level in the static crystal's bands, which is crude at 10²¹ per cm³. Phonon drag and polarons are left out, and whether the crystal can be so doped or so heated isn't calculated.", "The remaining notes are on the crystal's structure and ground state.", "In our tests on oxides and fluorides of Cu or Ag that is beyond divalent, the gap in r²SCAN was typically 45 to 65% narrower than HSE06's, which may itself be too wide."], "caution": "Some of these results are doubtful; see the notes after them.", "structure": {"cell": {"a": 5.821, "c": 11.643}, "sites": [["K", "4a", 0, 0, 0.25], ["Ag", "4d", 0, 0.5, 0], ["F", "16l", 0.1679, 0.6679, 0.1146]], "relaxed_in": "r²SCAN", "starting_structure": "a measured one from the Crystallography Open Database"}, "values": {"net_doping_per_cm3": [1e+18, 1e+19, 1e+20, 1e+21], "seebeck_coefficient_microvolt_per_K": {"300 K": [-748, -550, -352, -162], "600 K": [-810, -612, -414, -215], "900 K": [-831, -633, -434, -233]}, "seebeck_coefficient_with_scattering_by_density_of_states_microvolt_per_K": {"300 K": [-688, -489, -293, -106], "600 K": [-769, -571, -372, -175], "900 K": [-803, -605, -406, -206]}, "seebeck_coefficient_by_axis_microvolt_per_K": {"a": {"300 K": [-746, -547, -350, -159], "600 K": [-807, -609, -410, -212], "900 K": [-828, -630, -431, -230]}, "c": {"300 K": [-749, -551, -353, -164], "600 K": [-812, -614, -415, -217], "900 K": [-832, -634, -435, -235]}}, "conductivity_over_relaxation_time_1e18_per_ohm_m_s": {"300 K": [0.0048, 0.048, 0.47, 4.1], "600 K": [0.0024, 0.024, 0.24, 2.2], "900 K": [0.0016, 0.016, 0.16, 1.5]}, "conductivity_over_relaxation_time_by_axis_1e18_per_ohm_m_s": {"a": {"300 K": [0.0026, 0.026, 0.26, 2.2], "600 K": [0.0013, 0.013, 0.13, 1.2], "900 K": [0.00083, 0.0083, 0.082, 0.76]}, "c": {"300 K": [0.0091, 0.09, 0.89, 7.8], "600 K": [0.0047, 0.047, 0.47, 4.3], "900 K": [0.0031, 0.031, 0.3, 2.8]}}, "fermi_level_above_the_conduction_band_bottom_eV": {"300 K": [-0.17, -0.11, -0.05, 0.02], "600 K": [-0.4, -0.28, -0.17, -0.04], "900 K": [-0.65, -0.47, -0.29, -0.11]}, "conductivity_mass_in_electron_masses": {"300 K": [5.9, 5.9, 6.0, 6.9], "600 K": [12, 12, 12, 13], "900 K": [18, 18, 18, 19]}, "seebeck_mass_in_electron_masses": {"300 K": [7.2, 7.2, 7.1, 6.8], "600 K": [5.8, 5.8, 5.8, 5.5], "900 K": [4.6, 4.5, 4.5, 4.2]}, "highest_power_factor_over_relaxation_time_1e10_W_per_m_K2_s": {"300 K": 11, "600 K": 10, "900 K": 7.9}, "doping_at_that_power_factor_per_cm3": {"300 K": 8e+20, "600 K": 1e+21, "900 K": 1e+21}, "seebeck_coefficient_at_that_power_factor_microvolt_per_K": {"300 K": -183, "600 K": -215, "900 K": -233}, "gap_of_these_bands_eV": 3.85}, "ground_state": {"method": "r²SCAN", "program": "dft", "energy_above_hull_meV_per_atom": 0, "magnetic_order": "none"}, "notes_on_the_results": {"notes": ["The electrons are so heavy that they may hop rather than move in bands, which the calculation assumes.", "The bands are r²SCAN's, corrected by a fit to HSE06's own levels at 43 k-points. Near the edges the fit misses a point that is left out of it by about 7 meV, on average.", "The bands have a gap of 3.85 eV, against a gap of 2.19 eV in r²SCAN with spin–orbit coupling.", "Within 0.3 eV of their bottom, the conduction bands have minima at the zone-boundary point k = (0.5, 0.5, 0) (2 valleys). Here k is in the reciprocal axes of the conventional cell. Valleys with a barrier of under 15 meV between them count as one.", "The highest power factor is sought among the dopings of 10¹⁷ to 10²¹ per cm³ that give the coefficient the carriers' own sign, and leave the Fermi level within 0.5 eV of the gap. At 600 and 900 K it is still rising at one of those limits."]}, "run_times": {"this_property": ["r²SCAN+SOC single point with band energies, 4 runs (12 atoms, 75 k-points): from 9 s (bands at 5 k-points) to 15 s (bands at 64 k-points) on 16 vCPUs (AMD EPYC), summing to 46 s.", "Gaussian-process model of a hybrid's correction to the bands, 3 runs: 1 to 2 s each on 4 vCPUs (Intel Xeon), summing to 4 s.", "HSE06+SOC single point with band energies, 2 runs (12 atoms, 16 k-points, light settings): 71 s (bands at 21 k-points) and 77 s (bands at 17 k-points) on 16 vCPUs (AMD EPYC).", "BoltzTraP2, band interpolation and Boltzmann transport (12 atoms, 15 bands, 59 irreducible k-points): 7 s on 4 vCPUs (Intel Xeon).", "BoltzTraP2, band interpolation and search for valleys (12 atoms, 15 bands, 59 irreducible k-points): 2 s on 4 vCPUs (Intel Xeon).", "Together these used 53 vCPU-minutes."]}}